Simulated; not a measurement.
{"formula": "TmAgSn", "space_group": "P6_3mc", "property": "orbital make-up of the electronic states", "method": {"name": "r²SCAN, with Löwdin's projections of the states", "program": "our DFT code", "known_error": "In our tests on 61 crystals, our DFT code and VASP agreed within 0.05 eV on a centre and 1 point on a share nine times in ten, but another choice of orbitals often changes a share by 10 to 60% of itself, and typically moves a centre by 0.1 eV, or by 0.3 for an early metal's d and 0.7 for a metal's p."}, "notes": ["Our DFT code projects the states on free atoms' orbitals, made orthogonal by Löwdin's method, and our own script averages over energy, so counts and shares are approximate.", "A shell's centre is the mean energy of the middle 80% of its filled states, over all its element's atoms, and its marks are the means around their 10% and 90% points. Its count includes its share of the bonds, so a formally empty shell has one too.", "Energies are from the Fermi level, and states are counted down to −12 eV, or −17 for Tm 5d, Sn 5s and Sn 5p. A shell may have gaps between its marks, so its centre is a mean and needn't be a level. Weight in a distant band can pull a mark far out, and the centre too.", "Densities of states are of both spins, and are converged to about 5%, except beside narrow peaks and in dips. Those at the Fermi level are averaged over about 0.1 eV, so beside a steep edge they take in its tail.", "The rest of the states lies in shells that aren't named, such as most elements' outer s, or in no orbital, as between the atoms. Most metals' empty p shells aren't projected on, so their neighbours' counts and shares take in part of that weight.", "The d shell of Tm is wide enough to take in part of the neighbours' states, so its weight in the filled states and at the Fermi level can be too high.", "These states are calculated without spin–orbit coupling, which would split Sn 5p.", "The remaining notes are on the crystal's structure and ground state.", "Tm is calculated as trivalent, with its 4f electrons held in the core, so their moment and levels are left out. Its PAW file is pslibrary's, regenerated with an added f projector that was set by agreement with VASP.", "The ground state's values with spin–orbit coupling are our DFT code's without it, plus the changes that VASP finds in r²SCAN, since our DFT code can't add it with our PAW files that hold 4f electrons in the core."], "caution": "The crystal's structure or ground state is in some doubt; see the notes after the results.", "structure": {"cell": {"a": 4.663, "c": 7.334}, "sites": [["Tm", "2a", 0, 0, 0], ["Ag", "2b", "1/3", "2/3", 0.1782], ["Sn", "2b", "1/3", "2/3", 0.7788]], "relaxed_in": "r²SCAN", "starting_structure": "a calculated one from the Materials Project"}, "values": {"filled_shells": {"Tm 5d": {"electrons_per_atom": 2.1, "centre_eV": -2.71, "lower_mark_eV": -7.2, "upper_mark_eV": -0.8}, "Ag 4d": {"electrons_per_atom": 9.7, "centre_eV": -5.73, "lower_mark_eV": -6.2, "upper_mark_eV": -4.8}, "Sn 5s": {"electrons_per_atom": 1.4, "centre_eV": -8.12, "lower_mark_eV": -9.2, "upper_mark_eV": -3.9}, "Sn 5p": {"electrons_per_atom": 3.3, "centre_eV": -2.8, "lower_mark_eV": -5.9, "upper_mark_eV": -1.1}}, "states_at_the_fermi_level_per_eV_per_atom": 0.13, "mean_states_per_eV_per_atom_in_ranges_from_the_fermi_level": {"−1.5 to 0 eV": 0.37, "−0.3 to 0 eV": 0.087, "0 to 0.3 eV": 0.19, "0 to 1.5 eV": 0.39}, "shares_at_the_fermi_level_percent": {"Tm 5d": 61, "Sn 5p": 21, "Ag 4d": 7, "Sn 5s": 1, "the rest": 10}, "states_at_the_fermi_level_per_eV_per_atom_of_its_element": {"Tm 5d": 0.23, "Ag 4d": 0.026, "Sn 5s": 0.004, "Sn 5p": 0.078}}, "ground_state": {"method": "r²SCAN", "program": "our DFT code", "energy_above_hull_meV_per_atom": 0, "magnetic_order_without_4f_moments": "none"}, "notes_on_the_results": {"notes": ["Within 1.5 eV of the Fermi level the density of states, per eV and atom and averaged over about 0.1 eV, is highest (0.85) at the lower end of that range. Within 1.5 eV of the Fermi level it is lowest (0.079) at −0.20 eV.", "The remaining notes are on the crystal's structure and ground state.", "Only estimates put some other structures of this formula higher, so one may still be lower. They rest partly on a stored DFT result in VASP's r²SCAN, shifted by a fit to the scale of our DFT code's r²SCAN, and partly on structures that a learned potential relaxed, and DFT didn't."]}, "run_times": {"this_property": ["Our DFT code, r²SCAN single point with density of states (6 atoms, 405 k-points, 2,304-point k-mesh for the density of states): 40 s on 4 vCPUs (AMD EPYC)."]}}